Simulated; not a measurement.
{"step": "CH3CH2OH* → CH2CH2OH* + H*", "covered_by": "(EtCp)*, 4 in the cell, or 2.3 a nm²", "abbreviations": {"EtCp": "ethylcyclopentadienyl, C7H9"}, "face": "Mo(110)", "about": "Part of a network of reactions for the thermal atomic layer deposition of Mo on itself. The slab was cut from the crystal at rev-vdW-DF2's lattice (a = 3.149 Å), and is 6.7 Å thick, with its lowest 50% of atoms held. In rev-vdW-DF2's tests of this slab with Cl, CO and an adatom, a finer k-mesh than the energies' moved an energy of adsorption by up to 0.03 eV (1.5%), a wider cell (where the site was the same) by 0.02 eV (0.8%), and more held layers by 0.02 eV (0.9%), where the percentages are of those energies' mean size. ", "method": "Plane-wave PAW DFT in our DFT code. rev-vdW-DF2 made the structures and vibrations, from starts that learned potentials proposed, and r²SCAN+rVV10, optB88-vdW and RPBE are single points on those structures. optB88-vdW is close kin to rev-vdW-DF2, so their agreement shows little. RPBE has no dispersion, so it binds large fragments too weakly, to the slab and to each other. A star marks what is adsorbed. Energies are electronic, with no zero-point energy unless they say so. PET-MAD ran with D3 dispersion. The slab is Mo100, with its lowest 50 atoms held, in a cell of 1.75 nm² by 25 Å, with a dipole correction. Its k-mesh is 2×2 shifted for structures and 3×3 for energies, which are extrapolated from a Gaussian smearing of 0.2 eV. Each energy had a search for lower electronic states. rev-vdW-DF2's also tested for a magnet, and the other methods have spin only where it found one. In a bond or a structure the slab's atoms are marked (s) and the layer's (l), and z is from the slab's highest atom under the layer alone. Atoms count as bonded within 1.22 times the sum of their covalent radii plus 0.1 Å, and hollows of different stacking aren't told apart. Wavenumbers are with the slab held still, so by the reduced mass the stretch of a bond to one of its atoms is too low, by up to about half where that atom is much the lighter. The layer is held still too, so the stretch of a heavy atom's bond to one of its light atoms can be several times too low. The layer's copies are spectators, and whatever the equation names is added to them. Every structure has that same count, which stay whole on the slab but are arranged anew, and its energy is taken against the layer alone, as its own search arranged it, which needn't be the lowest way. What is added can squeeze the spectators into the rest of a small cell, which can cost more than on a wide face at this coverage. Only a metal atom that is added, bare or in a complex, may bond to spectators, and not if one of its ligands is their like. Any other bond to one counts as another species, and so as another step. Whether such a layer would form, or last at a process's temperature, isn't tested here. Each reactant and product is at its lowest found, in a cell of its own with the whole layer.", "the_layer_alone_in_rev-vdW-DF2": {"copies_by_their_bonds": {"C to 1 Mo; C to 2 Mo (×4)": 3, "C to 1 Mo (×2); C to 2 Mo; C to 3 Mo (×2)": 1}}, "search": "The learned potential PET-MAD began 18 scans and 40 guesses with the bonds half made, tried tops in 64 further arrangements of the spectators, and refined the lowest. DFT tried 3 of its lowest paths, and a lower one may exist. Moves between sites, of the spectators too, are taken to be faster than the step.", "known_errors": ["Against 15 barriers of small molecules on Ru, Rh, Ir and NiAl, derived from measurements (three are those of functionals that match molecular beams, one of them RPBE), the mean absolute error was 0.41 eV (46% of the mean size) in rev-vdW-DF2, 0.50 (55%) in r²SCAN+rVV10, 0.35 (39%) in optB88-vdW and 0.16 (18%) in RPBE. On average rev-vdW-DF2 put the 7 from the gas 0.56 eV (77%) too low, the 5 splittings on the surface 0.29 eV (31%) too low and the 3 recombinations 0.28 eV (22%) too high. In rev-vdW-DF2, 29 differences between them of over 0.2 eV (0.87 on average) were 58% off, and 86% had the right sign. So rev-vdW-DF2 missed our pass mark (0.2 eV and 25%, with differences under 50% off and 85% right in sign). RPBE met it. Trends between faces are barely tested. No measured case had a halogen, a precursor or a large ligand, or was on Mo or a silicide.", "That check is of clean faces. Among spectators only two values were checked, water's binding among O on Ru and CO's barrier to burning among O on Rh (with 0.44 of a layer, against the measured 0.5), and the mean absolute error was 0.18 eV (20% of the mean size) in rev-vdW-DF2, 0.33 (37%) in r²SCAN+rVV10, 0.18 (21%) in optB88-vdW and 0.27 (30%) in RPBE. These are too few for a pass.", "A lower arrangement may exist. A fragment that is no step's reactant has seldom had such a start.", "Of 161 random states and tops on covered faces, a search twice as long from another seed found one lower by over 0.1 eV for 29 (18%), by 1.12 eV at most, and only a higher one for 25. It found one for 1 of the 2 that had none.", "In 14 random cases with no spin in the narrower cells, VASP's r²SCAN+rVV10 gave the saddles' heights over their two ends within 0.008 eV of this program's on average (1.0% of their mean size), and 0.04 eV at worst."], "outcome": "The top is a saddle that was converged on DFT's forces, with a negative curvature along its mode. DFT relaxations from its two sides gave the structures before and after it. Those could stop at 0.05 eV/Å, so either may be a shelf and no true minimum.", "top_above_the_reactants_eV": {"covered": {"rev-vdW-DF2": 0.81, "r²SCAN+rVV10": 0.72}, "clean": {"rev-vdW-DF2": 0.63, "r²SCAN+rVV10": 0.64, "optB88-vdW": 0.71}}, "top_above_the_free_molecule_eV": {"covered": {"rev-vdW-DF2": 0.34, "r²SCAN+rVV10": 0.16, "optB88-vdW": 0.33, "RPBE": 1.77, "range": "1.61 eV, 248% of their mean size (0.18 eV without RPBE)", "signs": "agree"}, "clean": {"rev-vdW-DF2": -0.29, "r²SCAN+rVV10": -0.44, "optB88-vdW": -0.25, "RPBE": 0.78}}, "top_above_the_products_eV": {"covered": {"rev-vdW-DF2": 1.0, "r²SCAN+rVV10": 1.17, "RPBE": 0.46}, "clean": {"rev-vdW-DF2": 1.19, "r²SCAN+rVV10": 1.3, "optB88-vdW": 1.19, "RPBE": 1.1}}, "reaction_energy_eV": {"covered": {"rev-vdW-DF2": -0.18, "r²SCAN+rVV10": -0.45, "signs": "differ, but only by RPBE's"}, "clean": {"rev-vdW-DF2": -0.55, "r²SCAN+rVV10": -0.67, "optB88-vdW": -0.47, "RPBE": -0.18}}, "rise_of_the_top_from_the_clean_face_eV": {"rev-vdW-DF2": 0.63, "r²SCAN+rVV10": 0.61, "optB88-vdW": 0.58, "RPBE": 0.99, "range": "0.41 eV, 58% of their mean size (0.05 eV without RPBE)", "signs": "agree"}, "rates": {"about": "By transition-state theory, at kT/h over the highest in free energy of the top and the two sides, with no tunnelling, diffusion or count of equivalent paths. Where two fragments meet, a constant is per site, and is to be multiplied by both coverages. The adsorbate's atoms vibrate harmonically on a rigid slab, with imaginary modes and those under 50 cm⁻¹ raised to that, which understates the entropy of what is loosely bound. They leave out the layer's own vibrations and the entropy of its arrangements.", "°C": [200, 300, 400], "forward": {"rev-vdW-DF2_zero_point_change_to_the_top_eV": -0.15, "rev-vdW-DF2_prefactor_over_the_top_at_300_°C_per_s": "8.7e+10", "log10_rate_constant_per_s": {"rev-vdW-DF2": [3.8, 5.1, 6.0], "r²SCAN+rVV10": [4.8, 5.9, 6.7], "optB88-vdW": [2.8, 4.2, 5.3], "RPBE": [-2.2, 0.1, 1.7], "range": [7.0, 5.8, 5.0], "range_without_RPBE": [2.0, 1.7, 1.4]}}, "backward": {"rev-vdW-DF2_zero_point_change_to_the_top_eV": 0.02, "rev-vdW-DF2_prefactor_over_the_top_at_300_°C_per_s": "1.5e+13", "log10_rate_constant_per_s": {"rev-vdW-DF2": [2.2, 4.2, 5.6], "r²SCAN+rVV10": [0.4, 2.7, 4.3], "optB88-vdW": [3.0, 4.9, 6.1], "RPBE": [8.0, 8.9, 9.6], "range": [7.6, 6.2, 5.3], "range_without_RPBE": [2.6, 2.2, 1.8]}}, "from_the_gas": {"about": "Of an ideal gas that is trapped at every collision, and then either leaves or takes this step, on 15 sites a nm². It assumes a free way to where the path begins, which may be a ready hole in the layer, so the real chance may be orders of magnitude lower.", "collisions_per_site_and_s_at_10_Pa": [12000.0, 11000.0, 10000.0], "log10_chance_per_collision_if_the_way_in_is_free": {"rev-vdW-DF2": [-7.5, -7.0, -6.6], "r²SCAN+rVV10": [-5.7, -5.5, -5.3], "optB88-vdW": [-7.5, -6.9, -6.5], "RPBE": [-22.8, -19.6, -17.3], "range": [17.1, 14.1, 12.0], "range_without_RPBE": [1.8, 1.5, 1.3]}}}, "in_rev-vdW-DF2": {"apart": {"CH3CH2OH*": "it lies clear of the slab", "CH2CH2OH*": "C to 2 Mo; O to 1 Mo", "H*": "H to 3 Mo"}, "along_the_path": {"before": {"eV_against_the_top_on_the_structures_mesh": -0.87, "parting_C1–H2_Å": 1.1, "bonded": "O to 1 Mo"}, "top": {"eV_against_the_top_on_the_structures_mesh": 0.0, "parting_C1–H2_Å": 1.53, "bonded": "C to 1 Mo; H to 2 Mo; O to 1 Mo"}, "after": {"eV_against_the_top_on_the_structures_mesh": -0.59, "parting_C1–H2_Å": 2.42, "bonded": "C to 1 Mo; H to 3 Mo; O to 1 Mo"}}, "at_the_top": {"bonds_to_the_slab_Å": {"C1–Mo(s)": [2.42], "H2–Mo(s)": [1.83, 2.15], "O8–Mo(s)": [2.27]}, "own_bonds_Å": {"C1–H3": 1.09, "C1–H4": 1.1, "C1–C5": 1.51, "C5–H6": 1.1, "C5–H7": 1.1, "C5–O8": 1.48, "O8–H9": 0.98}, "bader_charge_e": -0.42, "bader_charges_e": {"C1": -0.21, "H2": -0.12, "H3": 0.01, "H4": 0.0, "C5": 0.41, "H6": 0.01, "H7": 0.01, "O8": -1.09, "H9": 0.57}, "work_function_eV": {"the_layer_alone": 3.34, "with_it": 3.32}, "wavenumbers_cm-1": "1057i 112 151 155 220 255 278 432 539 573 680 830 854 976 1020 1119 1185 1242 1333 1392 1449 1638 2928 2965 2971 3036 3459", "to_the_nearest_spectators_Å": ["H3–H(l) 1.87", "H9–C(l) 2.13", "H2–C(l) 2.23"], "structure_Å": "C1 0.00 0.00 2.33; H2 1.11 -0.13 1.28; H3 -1.08 0.10 2.21; H4 0.39 0.88 2.86; C5 0.30 -1.29 3.06; H6 1.03 -1.15 3.87; H7 -0.61 -1.74 3.50; O8 0.88 -2.31 2.17; H9 0.35 -3.14 2.21; Mo(s) -0.03 0.40 -0.06; Mo(s) 2.76 0.45 0.03; Mo(s) 0.99 -2.16 -0.10; H(l) -2.01 1.71 2.44; C(l) -0.89 -4.87 2.07; C(l) 3.00 0.66 2.17"}}, "notes": ["CH3CH2OH* is bound differently on the clean face (O to 2 Mo), so the two faces' values are of unlike states.", "Some of the clean face's values are from a cell of another width.", "In RPBE the reactant lies above the free molecule at this structure, so barriers and rates from that state mean little there."], "run_times": ["a search for a fragment's layers with the learned potential PET-MAD (244 atoms): 8,285 s on 16 vCPUs (AMD EPYC).", "anneals by molecular dynamics, and relaxations with a learned potential, and not DFT (164 atoms): 132 s on one shared H100.", "relaxations with a learned potential, and not DFT (164 atoms): 2 s on one shared H100.", "rev-vdW-DF2 relaxation of a slab in our DFT code, 4 runs (164 atoms): 325 to 925 s each on 16 vCPUs (AMD EPYC).", "a run of our DFT code that needed more memory, 2 runs (164 to 173 atoms): 347 to 348 s each on 16 vCPUs (AMD EPYC).", "rev-vdW-DF2 single point on a slab in our DFT code, with a search for lower electronic states, 2 runs (164 to 173 atoms): 299 to 417 s each on 32 vCPUs (AMD EPYC, Intel Xeon).", "a search for a fragment's poses with the learned potential PET-MAD (109 atoms): 485 s on 16 vCPUs (AMD EPYC).", "a search for a step's saddles with the learned potential PET-MAD, 2 runs (109 to 173 atoms): 1,226 to 2,721 s each on 16 vCPUs (AMD EPYC).", "a search for a fragment's poses among spectators with the learned potential PET-MAD (173 atoms): 835 s on 16 vCPUs (AMD EPYC).", "rev-vdW-DF2 search for a saddle and its ends in our DFT code, with the learned potential PET-MAD choosing the steps (173 atoms): 2,092 s on 16 vCPUs (AMD EPYC).", "rev-vdW-DF2 single point on a slab in our DFT code, with a search for lower electronic states, 2 runs (164 atoms): 218 to 1,869 s each on 16 vCPUs (Intel Xeon).", "r²SCAN+rVV10 single point on a slab in our DFT code, with a search for lower electronic states, 2 runs (164 to 173 atoms): 534 to 633 s each on 16 vCPUs (Intel Xeon).", "optB88-vdW single point on a slab in our DFT code, with a search for lower electronic states, 2 runs (164 to 173 atoms): 138 to 215 s each on 16 vCPUs (AMD EPYC, Intel Xeon).", "RPBE single point on a slab in our DFT code, with a search for lower electronic states, 2 runs (164 to 173 atoms): 167 to 348 s each on 16 vCPUs (Intel Xeon).", "rev-vdW-DF2 force constants of an adsorbate by finite differences in our DFT code, 2 runs (173 atoms): 1,060 to 1,076 s each on 16 vCPUs (AMD EPYC)."]}